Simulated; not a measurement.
{"series": "CH2NCH*, on the clean faces of conductors", "what_changes": "the face", "about": "These values are gathered from the members' own records, and the series may have further members that aren't given here. A pair of members is compared in the methods that have both. The methods disagree on it if two put it in opposite orders, each by more than any stated margin, and it's otherwise too close to tell if one is within that margin. Signs are counted likewise. A percentage is null where the mean size is within the margin. Agreement between methods doesn't show that they're right.", "quantities": [{"quantity": "the energy of 2 CH4(g) + NH3(g) → CH2NCH* + 4 H2(g), in eV", "methods_and_checks": ["Plane-wave PAW DFT. rev-vdW-DF2 made the structures and vibrations, from starts that learned potentials proposed, and r²SCAN+rVV10, optB88-vdW and RPBE are single points on those structures. optB88-vdW is close kin to rev-vdW-DF2, so their agreement shows little, and RPBE has no dispersion, so it binds large fragments too weakly. A star marks what is adsorbed. Each fragment is alone in its cell on a clean face, where a film that grows is crowded and rough. Energies are electronic, with no zero-point energy unless they say so. Against 9 binding energies of H, O and small molecules on Ru, Rh and Ir, derived from measurements, the mean absolute error was 0.33 eV (29% of the mean size) in rev-vdW-DF2, 0.49 (43%) in r²SCAN+rVV10, 0.33 (29%) in optB88-vdW and 0.29 (25%) in RPBE. In rev-vdW-DF2, all of them were too strong. RPBE's error is mostly that of NH₃ and two alkanes, which it binds too weakly or not at all. In rev-vdW-DF2, 7 differences between them of over 0.2 eV (0.61 on average) were 25% off, and 100% had the right sign. So rev-vdW-DF2 missed our pass mark (0.2 eV and 25%, with differences under 50% off and 85% right in sign). Trends between faces are barely tested. No measured case had a halogen, a precursor or a large ligand, or was on Mo or a compound."], "members": [{"member": "CoAl(110)", "rev-vdW-DF2": 2.3, "r²SCAN+rVV10": 2.51, "optB88-vdW": 2.34, "RPBE": 3.48}, {"member": "CoSi₂(111)", "rev-vdW-DF2": 2.94, "r²SCAN+rVV10": 3.09, "optB88-vdW": 2.92, "RPBE": 3.96}, {"member": "CsCl-type RuSi(110)", "rev-vdW-DF2": 3.06, "r²SCAN+rVV10": 3.46, "optB88-vdW": 3.04, "RPBE": 4.14}, {"member": "Cu(111)", "rev-vdW-DF2": 3.93, "r²SCAN+rVV10": 4.17, "optB88-vdW": 3.87, "RPBE": 4.91}, {"member": "HfN(100)", "rev-vdW-DF2": 2.58, "r²SCAN+rVV10": 2.63, "optB88-vdW": 2.31, "RPBE": 3.48}, {"member": "Ir(111)", "rev-vdW-DF2": 2.06, "r²SCAN+rVV10": 2.31, "optB88-vdW": 2.08, "RPBE": 3.16}, {"member": "IrAl(110)", "rev-vdW-DF2": 2.69, "r²SCAN+rVV10": 3.06, "optB88-vdW": 2.67, "RPBE": 3.64}, {"member": "IrSi(011)", "rev-vdW-DF2": 2.55, "r²SCAN+rVV10": 2.78, "optB88-vdW": 2.53, "RPBE": 3.46}, {"member": "NiSi(010)", "rev-vdW-DF2": 1.87, "r²SCAN+rVV10": 2.0, "optB88-vdW": 1.84, "RPBE": 3.02}, {"member": "NiSi(111)", "rev-vdW-DF2": 1.93, "r²SCAN+rVV10": 2.09, "optB88-vdW": 1.91, "RPBE": 3.08}, {"member": "NiSi₂(111)", "note": "It moves an atom of the slab by 0.95 Å, so it doesn't simply lie on the face as that was cut.", "rev-vdW-DF2": 2.95, "r²SCAN+rVV10": 3.34, "optB88-vdW": 2.84, "RPBE": 3.99}, {"member": "Ni₂Al₃(10-11)", "rev-vdW-DF2": 1.78, "r²SCAN+rVV10": 2.14, "optB88-vdW": 1.64, "RPBE": 2.67}, {"member": "Pt(111)", "rev-vdW-DF2": 2.36, "r²SCAN+rVV10": 2.53, "optB88-vdW": 2.37, "RPBE": 3.5}, {"member": "TaSi₂(10-12)", "note": "It moves an atom of the slab by 1.05 Å, so it doesn't simply lie on the face as that was cut.", "rev-vdW-DF2": 1.9, "r²SCAN+rVV10": 2.23, "optB88-vdW": 1.83, "RPBE": 3.14}, {"member": "tetragonal MoSi₂(110)", "rev-vdW-DF2": 2.05, "r²SCAN+rVV10": 2.41, "optB88-vdW": 2.06, "RPBE": 3.3}, {"member": "tetragonal MoSi₂(112)", "rev-vdW-DF2": 2.38, "r²SCAN+rVV10": 2.68, "optB88-vdW": 2.32, "RPBE": 3.36}, {"member": "tetragonal WSi₂(112)", "rev-vdW-DF2": 2.27, "r²SCAN+rVV10": 2.54, "optB88-vdW": 2.21, "RPBE": 3.25}, {"member": "β-Mo₂N(001)", "note": "It had the program's warning on its electronic state: density in vacuum.", "rev-vdW-DF2": 1.25, "r²SCAN+rVV10": 1.53, "optB88-vdW": 1.25, "RPBE": 2.58}, {"member": "δ-Ni₂Si(100)", "rev-vdW-DF2": 2.89, "r²SCAN+rVV10": 3.25, "optB88-vdW": 2.83, "RPBE": 3.76}, {"member": "ε-TaN(10-11)", "rev-vdW-DF2": 0.57, "r²SCAN+rVV10": 0.65, "optB88-vdW": 0.48, "RPBE": 1.82}, {"member": "η₂-CuAl(001)", "rev-vdW-DF2": 2.19, "r²SCAN+rVV10": 2.66, "optB88-vdW": 1.99, "RPBE": 3.15}, {"member": "θ-CuAl₂(001)", "rev-vdW-DF2": 2.04, "r²SCAN+rVV10": 2.3, "optB88-vdW": 1.91, "RPBE": 2.86}], "agreement": {"margin": 0.05, "all methods but RPBE": {"on_each_member's_sign": {"agree": 22, "disagree": 0}, "on_each_pair's_order": {"agree": 203, "disagree": 10, "too_close_to_tell": 18}}, "all methods": {"on_each_member's_sign": {"agree": 22, "disagree": 0}, "on_each_pair's_order": {"agree": 196, "disagree": 15, "too_close_to_tell": 20}}, "r²SCAN+rVV10 against rev-vdW-DF2": {"on_each_member's_sign": {"agree": 22, "disagree": 0}, "on_each_pair's_order": {"agree": 210, "disagree": 4, "too_close_to_tell": 17}, "mean_difference": 0.265, "mean_absolute_difference_as_percent_of_the_mean_size": 11.5, "mean_absolute_difference_in_changes_between_members_as_percent_of_their_mean_size": 17.2}, "optB88-vdW against rev-vdW-DF2": {"on_each_member's_sign": {"agree": 22, "disagree": 0}, "on_each_pair's_order": {"agree": 212, "disagree": 3, "too_close_to_tell": 16}, "mean_difference": -0.0591, "mean_absolute_difference_as_percent_of_the_mean_size": 2.9, "mean_absolute_difference_in_changes_between_members_as_percent_of_their_mean_size": 10.8}, "RPBE against rev-vdW-DF2": {"on_each_member's_sign": {"agree": 22, "disagree": 0}, "on_each_pair's_order": {"agree": 207, "disagree": 5, "too_close_to_tell": 19}, "mean_difference": 1.05, "mean_absolute_difference_as_percent_of_the_mean_size": 45.8, "mean_absolute_difference_in_changes_between_members_as_percent_of_their_mean_size": 22.4}}}]}